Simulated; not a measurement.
{"formula": "TaHTeSe", "space_group": "R3m", "property": "effective masses", "method": {"name": "r²SCAN+rVV10 without spin–orbit coupling or phonons, as the bare bands' conductivity masses, averaged over each edge's carriers at 300 K", "program": "The DFT code and BoltzTraP2 26.3.1", "known_error": "In our tests against HSE06 with spin–orbit coupling, r²SCAN's mean masses were 8% off for the electrons of 12 semiconductors and 13% off for the holes of nine, which were mostly too light."}, "notes": ["A carrier's mass is the harmonic mean over directions.", "The distance to the next band is the least at one k-point, among the states within 0.1 eV of the edge.", "Spin–orbit coupling on its heavy atoms can change the masses markedly.", "Coordinates of k are in the reciprocal axes of the conventional cell.", "The remaining notes are on the crystal's structure and ground state.", "The gap in r²SCAN+rVV10 is typically 20 to 30% too narrow, by our tests.", "With spin–orbit coupling a gap in r²SCAN+rVV10 is usually too narrow, so it needn't be nearer the real one than the gap without."], "values": {"electron_mass_mₑ": 0.52, "electron_masses_by_direction_mₑ": {"in the ab plane": 0.54, "along c": 0.48}, "electron_density_of_states_mass_mₑ": 1.7, "effective_density_of_conduction_states_at_300_K_per_cm3": 5.4e+19, "conduction_bottom_at": "near k = (0.19, 0.19, 0)", "distance_to_the_next_conduction_band_eV": 0.94, "hole_mass_mₑ": 0.75, "hole_masses_by_direction_mₑ": {"in the ab plane": 0.65, "along c": 1.1}, "hole_density_of_states_mass_mₑ": 2.3, "effective_density_of_valence_states_at_300_K_per_cm3": 9e+19, "valence_top_at": "near k = (0.02, 0.06, 1.42)", "distance_to_the_next_valence_band_eV": 0.15}, "structure": {"cell": {"a": 3.508, "c": 21.13}, "sites": [["Ta", "3a", 0, 0, 0], ["H", "3a", 0, 0, 0.3374], ["Te", "3a", 0, 0, 0.7601], ["Se", "3a", 0, 0, 0.5865]], "relaxed_in": "r²SCAN+rVV10", "starting_structure": "a calculated one from the Alexandria database"}, "ground_state": {"method": "r²SCAN+rVV10", "program": "dft", "energy_above_hull_meV_per_atom": 8, "magnetic_order": "none"}, "run_times": {"this_property": ["r²SCAN+rVV10 single point with band energies, 7 runs (4 atoms, 196 k-points): from 7 s (bands at 1 k-point) to 22 s (bands at 278 k-points) on 4 vCPUs (Intel Xeon), summing to 1.8 min.", "BoltzTraP2, band interpolation and Boltzmann transport (4 atoms, 4 bands, 655 irreducible k-points): 38 s on 4 vCPUs (Intel Xeon).", "Together these used 9.6 vCPU-minutes."]}}